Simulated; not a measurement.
{"formula": "LiAgThTe3", "space_group": "Cmcm", "property": "orbital make-up of the electronic states", "method": {"name": "r²SCAN+rVV10, with Löwdin's projections of the states", "program": "our DFT code", "known_error": "In our tests on 61 crystals, our DFT code and VASP agreed within 0.05 eV on a centre and 1 point on a share nine times in ten, but another choice of orbitals often changes a share by 10 to 60% of itself, and typically moves a centre by 0.1 eV, or by 0.3 for an early metal's d and 0.7 for a metal's p."}, "notes": ["Our DFT code projects the states on free atoms' orbitals, made orthogonal by Löwdin's method, and our own script averages over energy, so counts and shares are approximate.", "A shell's centre is the mean energy of the middle 80% of its filled states, over all its element's atoms, and its marks are the means around their 10% and 90% points. Its count includes its share of the bonds, so a formally empty shell has one too.", "Energies are from the valence-band top, and states are counted down to −12 eV, or −17 for Th 6d, Te 5s and Te 5p. A shell may have gaps between its marks, so its centre is a mean and needn't be a level. Weight in a distant band can pull a mark far out, and the centre too.", "The shares of the highest filled and the lowest empty state are means over any states that are degenerate with them. Those within 0.3 eV can differ, since a flatter band nearby can outweigh that state.", "In reality the 5f states of Th are much changed by spin–orbit coupling and by correlation, which are left out, so their figures are only a rough guide.", "The rest of the states lies in shells that aren't named, such as most elements' outer s, or in no orbital, as between the atoms. Most metals' empty p shells aren't projected on, so their neighbours' counts and shares take in part of that weight.", "The d shell of Th is wide enough to take in part of the neighbours' states, so its weight in the filled states can be too high.", "The f shell of Th is empty in the free atom, so its count is mixed in from other states, and its weight in the filled states depends much on the projection.", "r²SCAN puts the empty f levels of Th too low, so their share of the lowest empty states can be too high.", "These states are calculated without spin–orbit coupling, which would split Te 5p, Th 5f and Th 6d.", "The remaining notes are on the crystal's structure and ground state.", "r²SCAN+rVV10 puts Cu's and Ag's filled d levels too high, so such a compound's gap is typically 0.6 to 1.1 eV too narrow, and can close."], "caution": "The crystal's structure or ground state is in some doubt; see the notes after the results.", "structure": {"cell": {"a": 4.356, "b": 14.465, "c": 11.462}, "sites": [["Li", "4c", 0, 0.2047, 0.25], ["Ag", "4c", 0, 0.5209, 0.25], ["Th", "4a", 0, 0, 0], ["Te", "4c", 0, 0.9004, 0.25], ["Te", "8f", 0, 0.3536, 0.5673]], "relaxed_in": "r²SCAN+rVV10", "starting_structure": "a calculated one from the Open Quantum Materials Database"}, "values": {"filled_shells": {"Ag 4d": {"electrons_per_atom": 9.8, "centre_eV": -4.42, "lower_mark_eV": -4.8, "upper_mark_eV": -2.7}, "Th 6d": {"electrons_per_atom": 2.5, "centre_eV": null, "lower_mark_eV": null, "upper_mark_eV": -1.0}, "Th 5f": {"electrons_per_atom": 0.6, "centre_eV": -1.26, "lower_mark_eV": -4.2, "upper_mark_eV": -0.4}, "Te 5s": {"electrons_per_atom": 1.8, "centre_eV": -10.66, "lower_mark_eV": -11.1, "upper_mark_eV": -8.2}, "Te 5p": {"electrons_per_atom": 4.6, "centre_eV": -2.13, "lower_mark_eV": -4.2, "upper_mark_eV": -0.7}}, "shares_within_0.3_eV_of_the_valence_band_top_percent": {"Te 5p": 72, "Th 5f": 12, "Ag 4d": 11, "Th 6d": 3, "the rest": 2}, "shares_within_0.3_eV_of_the_conduction_band_bottom_percent": {"Th 6d": 70, "Te 5p": 13, "Th 5f": 7, "Te 5s": 1, "Ag 4d": 1, "the rest": 8}, "shares_of_the_highest_filled_state_percent": {"Te 5p": 73, "Th 5f": 13, "Ag 4d": 12, "the rest": 2}, "shares_of_the_lowest_empty_state_percent": {"Th 6d": 73, "Te 5p": 12, "Te 5s": 2, "Ag 4d": 2, "the rest": 11}}, "ground_state": {"method": "r²SCAN+rVV10", "program": "our DFT code", "energy_above_hull_meV_per_atom": 45, "magnetic_order": "none"}, "notes_on_the_results": {"notes": ["Part of Th 6d lies far down, among the s bands, which pull its lower mark down to −9.2 eV, and can pull its centre too, which comes out at −2.98 eV, so neither is given as a value.", "The remaining notes are on the crystal's structure and ground state.", "The crystal's relaxation moved far from the starting structure.", "The crystal's strongest bonds, judged by their lengths, formed layers before its relaxation, and now form a three-dimensional network."]}, "run_times": {"this_property": ["Our DFT code, r²SCAN+rVV10 single point with density of states (12 atoms, 108 k-points, 845-point k-mesh for the density of states): 59 s on 16 vCPUs (Intel Xeon)."]}}